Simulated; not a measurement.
{"film": "amorphous Ga–Zn oxide (Ga:Zn = 1:5)", "defect": "an oxygen vacancy", "method": "Plane-wave PAW DFT in VASP 6.6.1, with the potentials In_d, Ga_d_GW, Zn, O and H, at 450 eV, in a periodic amorphous cell of about 72 metal atoms, made self-consistent at the one k-point (¼, ¼, ¼). Each run begins with a rough one in PBEsol, which in a charged cell gives a BRMIX warning, as it starts from neutral atoms. Every run is a single point at a structure that r²SCAN relaxed in our DFT code, in a cell that a learned potential had quenched. A defect's structure is a minimum from a search about one site. It needn't be the lowest there, nor its charge the stable one. The cell has one defect for about 100 O, and a uniform background cancels any charge. Its O are matched to the perfect film's by the least movement, which also names any vacant site, and a distance from the defect is from the nearest of that site and its H. r²SCAN and LAK are meta-GGAs, and HSE06 is a screened hybrid. A hyperfine coupling, as ESR or ENDOR sees it, is between the cell's one unpaired electron and a nucleus, with the atoms at rest, scalar relativity and no spin–orbit coupling. It has an isotropic (Fermi contact) part and a dipolar one, and its principal values include both. The core's polarisation is included for O, and left out for the metals. The nuclear g-factors are 5.586 for ¹H, −0.758 for ¹⁷O, 1.231 for ¹¹⁵In, 1.344 for ⁶⁹Ga and 0.350 for ⁶⁷Zn, from PySCF's table. An atom's spin is that within its own sphere, so the atoms' spins add up to less than one, and H's small sphere holds only about 37% of a neutral H atom's. The spread is the share of the atoms over which the spin lies, by the participation ratio of their spins' sizes. The pattern's standard deviation is that in field of all the ESR lines together, resolved splittings included, from the couplings of all the cell's In, Ga and H, taken as those isotopes, over all directions, at a g of 2 and in a much greater field. It isn't one line's width, and where one nucleus gives most of it, ESR may see separate lines. In, Ga and Zn count as bonded to O within 2.65, 2.35 and 2.5 Å, and to H within 2.45, 2.2 and 2.25, and H to O within 1.3.", "film's_making": "The film is modelled by 7 cubic, periodic and stoichiometric cells of 150 atoms, with no surface and no hydrogen of their own. A learned potential cooled each from a melt, at 30 K/ps from 1,900 to 700 K, at no pressure. Most compositions were cooled more slowly, but those like this one then tend to crystallise. 1 more of this film's cells was dropped for beginning to crystallise. r²SCAN relaxed the cells to zero pressure, though a cube keeps a shear stress of about 1 GPa, and aged them: it put a vacancy (neutral, and +2) or a proton at each O, or a hydride beside each metal atom, relaxed, undid that and relaxed again, and kept any form that was over 0.04 eV lower with no O–O or metal–metal bond. A wider search can still find lower ones. A sputtered or ALD film isn't made so, and its structure may differ.", "known_errors": "Such a form is almost never the stable one, and many sites have none. Of about 2,100, 99% lay over the mean of the two neighbouring charges in HSE06, and a neutral H atom by 1.7 to 3.2 eV. In eight small radicals in r²SCAN, each element's largest principal values were on average within 3% of those of PySCF with all electrons. In another, whose spin lies in a p orbital of O, r²SCAN's isotropic part there was 50% too large, and HSE06's 4%. At a Zn with spin in its d shell, the core's term that is left out can exceed the isotropic coupling. In six defects' cells in r²SCAN, four k-points moved the largest isotropic coupling by at most 3%, though in three the gap closed, so a larger cell, which wasn't tried, might not hold the electron so. LAK's and HSE06's values are at r²SCAN's structure, and would differ at their own. No second code has repeated a film.", "lab_check": "Against the largest principal values at ten nuclei, of interstitial Zn in ZnSe, H in CaF₂, muonium in MgO and the radicals ZnH, GaO and InO, HSE06's median miss was 5%, with eight within 30%, which passes our bars of 15% and three quarters. r²SCAN's was 5%, and LAK's 6%. But the only Ga and In among them, in GaO and InO, were 46 and 68% too small in HSE06, 30 and 44% in r²SCAN, and 10 and 12% in LAK. We found no measured coupling of a vacancy, or in a film.", "series": "Hyperfine couplings: oxygen vacancies in amorphous Ga–Zn oxide (Ga:Zn = 1:5)", "cell": {"name": "cell 4, site 141", "atoms_with_no_defect": "Ga12 Zn60 O78", "side_Å": 12.46, "film's_density_g/cm³": 5.27}, "charge": "+1", "metals_about_the_vacant_site_in_the_perfect_film": "GaZn2", "atoms_within_4_Å_of_the_defect_or_described_below,_by_their_numbers_in_this_cell,_xyz_in_Å": "the vacant site: 0.00 0.00 0.00; Ga 3: -1.28 0.98 -0.77; Zn 60: 1.17 0.13 1.40; Zn 67: -0.89 -1.53 0.48; O 139: 2.10 1.16 0.07; O 122: -1.61 1.96 0.74; O 86: -0.88 -2.18 -1.34; O 146: 0.29 -1.38 2.34; O 90: -2.63 -0.96 0.91; O 89: -0.35 2.21 -1.94; Zn 68: 1.20 2.79 -0.59; O 140: -2.39 0.24 -1.96; Zn 47: 0.48 -1.85 -2.78; O 147: 1.01 -0.11 -3.47; Zn 12: -3.10 0.83 1.67; O 145: 2.30 0.83 2.88; Ga 11: -0.06 1.35 -3.59; Zn 56: -0.82 -0.41 3.76; Zn 51: -2.24 -1.49 -2.85; Ga 5: 1.15 -2.71 3.51", "about_this_form": ["A wider search in r²SCAN has since found a lower form at this site and charge."], "electrons": "one more than O²⁻, OH⁻, H⁻ and H₂ need", "energy_over_the_mean_of_the_two_neighbouring_charges'_forms_in_HSE06_in_dft,_which_is_positive_if_this_form_is_never_the_stable_one_eV": 0.9, "spin's_spread": {"r²SCAN": 0.081, "LAK": 0.077, "HSE06": 0.066}, "atom_with_the_most_spin_in_its_sphere": {"r²SCAN": "Ga 3", "LAK": "Ga 3", "HSE06": "Ga 3"}, "nuclei,_which_are_any_H_and_the_atoms_with_the_most_spin_or_contact_density": [{"nucleus": "⁶⁹Ga of atom 3", "neighbours": "O at 1.79, 1.83 and 1.93 Å; nearest metal Zn at 2.82 Å", "from_the_defect_Å": 1.78, "in_the_perfect_film": "O at 1.81, 1.81, 1.85 and 1.94 Å; nearest metal Zn at 2.99 Å", "moved_from_there_Å": 0.11, "spin_in_s,_p_and_d": {"r²SCAN": "0.052 0.065 0.013", "LAK": "0.053 0.066 0.012", "HSE06": "0.055 0.071 0.014"}, "isotropic_coupling_MHz": {"r²SCAN": 997, "LAK": 1033, "HSE06": 1043}, "principal_values_MHz": {"r²SCAN": [950, 955, 1086], "LAK": [982, 985, 1132], "HSE06": [992, 996, 1140]}}, {"nucleus": "¹⁷O of atom 122", "neighbours_(and_how_many_O_each_metal_has)": "Ga at 1.83 Å (3 O), Ga at 1.91 Å (4 O), Zn at 2.09 Å (5 O)", "from_the_defect_Å": 2.64, "in_the_perfect_film": "Ga at 1.85 Å (4 O), Ga at 1.89 Å (4 O), Zn at 2.08 Å (4 O), Zn at 2.35 Å (5 O)", "moved_from_there_Å": 0.33, "spin_in_s,_p_and_d": {"r²SCAN": "0.007 0.063 0.000", "LAK": "0.007 0.066 0.000", "HSE06": "0.007 0.061 0.000"}, "isotropic_coupling_MHz": {"r²SCAN": -58.7, "LAK": -61.6, "HSE06": -61.4}, "principal_values_MHz": {"r²SCAN": [-46.1, -46.4, -83.7], "LAK": [-49.3, -49.4, -86.1], "HSE06": [-48.5, -48.9, -86.7]}}, {"nucleus": "⁶⁷Zn of atom 67", "neighbours": "O at 1.88, 1.94 and 2.21 Å; nearest metal Zn at 2.80 Å", "from_the_defect_Å": 1.83, "in_the_perfect_film": "O at 1.90, 1.92, 1.98 and 2.34 Å; nearest metal Ga at 2.99 Å", "moved_from_there_Å": 0.11, "spin_in_s,_p_and_d": {"r²SCAN": "0.020 0.026 0.018", "LAK": "0.018 0.027 0.017", "HSE06": "0.023 0.029 0.016"}, "isotropic_coupling_MHz": {"r²SCAN": 90, "LAK": 79, "HSE06": 100}, "principal_values_MHz": {"r²SCAN": [82, 85, 103], "LAK": [71, 73, 94], "HSE06": [92, 94, 114]}}, {"nucleus": "¹⁷O of atom 139", "neighbours_(and_how_many_O_each_metal_has)": "Zn at 1.92 Å (3 O), Zn at 1.97 Å (4 O), Zn at 2.13 Å (4 O), Zn at 2.18 Å (5 O)", "from_the_defect_Å": 2.4, "in_the_perfect_film": "Zn at 1.93 Å (4 O), Zn at 2.01 Å (5 O), Zn at 2.04 Å (4 O), Zn at 2.08 Å (4 O)", "moved_from_there_Å": 0.43, "spin_in_s,_p_and_d": {"r²SCAN": "0.005 0.053 0.000", "LAK": "0.006 0.057 0.000", "HSE06": "0.006 0.049 0.000"}, "isotropic_coupling_MHz": {"r²SCAN": -46.8, "LAK": -49.2, "HSE06": -47.0}, "principal_values_MHz": {"r²SCAN": [-36.5, -36.7, -67.3], "LAK": [-38.8, -39.3, -69.4], "HSE06": [-37.1, -37.2, -66.5]}}, {"nucleus": "⁶⁷Zn of atom 60", "neighbours": "O at 1.92, 1.98 and 1.99 Å; nearest metal Zn at 2.70 Å", "from_the_defect_Å": 1.83, "in_the_perfect_film": "O at 1.86, 1.93, 2.08 and 2.21 Å; nearest metal Zn at 2.71 Å", "moved_from_there_Å": 0.15, "spin_in_s,_p_and_d": {"r²SCAN": "0.011 0.010 0.018", "LAK": "0.009 0.009 0.018", "HSE06": "0.012 0.011 0.016"}, "isotropic_coupling_MHz": {"r²SCAN": 48.9, "LAK": 39.1, "HSE06": 50.8}, "principal_values_MHz": {"r²SCAN": [43.4, 49.7, 53.5], "LAK": [33.4, 39.7, 44.1], "HSE06": [45.4, 51.0, 55.9]}}, {"nucleus": "⁶⁹Ga of atom 5", "neighbours": "O at 1.83, 1.86, 1.87 and 1.97 Å; nearest metal Zn at 2.99 Å", "from_the_defect_Å": 4.58, "in_the_perfect_film": "O at 1.84, 1.86, 1.88 and 1.88 Å; nearest metal Zn at 2.95 Å", "moved_from_there_Å": 0.05, "spin_in_s,_p_and_d": {"r²SCAN": "0.006 0.006 0.001", "LAK": "0.005 0.005 0.001", "HSE06": "0.005 0.006 0.001"}, "isotropic_coupling_MHz": {"r²SCAN": 107, "LAK": 92, "HSE06": 92}, "principal_values_MHz": {"r²SCAN": [103, 103, 115], "LAK": [88, 88, 101], "HSE06": [88, 88, 100]}}], "ESR_pattern's_standard_deviation_mT": {"whole": {"r²SCAN": 40.2, "LAK": 41.6, "HSE06": 42.0}, "without_the_nucleus_that_adds_most": {"r²SCAN": 5.2, "LAK": 4.6, "HSE06": 4.6}}, "run_times": ["r²SCAN single point with spin, and hyperfine couplings, in VASP (149 atoms): 1,124 s on 16 vCPUs (AMD EPYC).", "LAK single point with spin, and hyperfine couplings, in VASP (149 atoms): 1,690 s on 16 vCPUs (AMD EPYC).", "HSE06 single point with spin, and hyperfine couplings, in VASP (149 atoms): 3,157 s on 32 vCPUs (AMD EPYC)."]}